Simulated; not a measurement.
{"formula": "MgCu2", "space_group": "Fd-3m", "property": "relaxed structure and ground state", "method": {"name": "r²SCAN", "program": "ABINIT 10.8.3", "in_general": "The crystal is relaxed with density functional theory in ABINIT, a plane-wave PAW code, using r²SCAN, a meta-GGA functional, with spin. DFT starts from a learned potential's guess (PET-MAD or PET-OMat) where that lies near the starting structure, and from the starting structure too where the guess goes far. A few collinear magnetic orders are tried wherever a moment survives, and the relaxation keeps the starting symmetry unless such an order lowers it. All this is at 0 K, for perfectly ordered crystals, without zero-point energy, spin–orbit coupling, a Hubbard U or long-range dispersion forces. ABINIT's PAW files are the JTH set, which was made with PBE."}, "values": {"volume_Å3_per_atom": 14.14, "density_g_per_cm3": 5.93, "formation_energy_eV_per_atom": -0.13, "band_gap_eV": 0.0, "magnetic_order": "none"}, "structure": {"origin_choice": 2, "cell": {"a": 6.975}, "sites": [["Mg", "8a", 0.125, 0.125, 0.125], ["Cu", "16d", 0.5, 0.5, 0.5]], "relaxed_in": "r²SCAN", "starting_structure": "a measured one from the Crystallography Open Database", "before_relaxation": {"space_group": "Fd-3m", "origin_choice": 2, "cell": {"a": 7.021}, "sites": [["Mg", "8a", 0.125, 0.125, 0.125], ["Cu", "16d", 0.5, 0.5, 0.5]]}}, "measured": ["Measured at an unlisted temperature: a = 7.021 Å (Zeitschrift für Metallkunde 43, 396, 1952; COD 1524810). The relaxed volume is 1.9% smaller."], "notes_on_the_results": {"notes": ["Relaxed MgCu₂: space group Fd-3m, 6 atoms in the primitive cell, 14.14 Å³ per atom, 5.93 g/cm³", "Neighbours: Mg has 12 Cu at 2.89 Å and 4 Mg at 3.02 Å. Cu has 6 Cu at 2.47 Å and 6 Mg at 2.89 Å [icosahedron].", "Formation energy: −0.130 eV per atom, from hcp Mg (space group P6_3/mmc) and fcc Cu (space group Fm-3m).", "Magnetism: no moments. No lower state came from starting with parallel spins.", "Band gap (r²SCAN): none, so it is a metal. The density of states at the Fermi level, averaged over about 0.1 eV, is 0.38 per eV per atom."]}, "run_times": {"this_calculation": ["ABINIT, r²SCAN single point, 4 runs (6 atoms): from 69 s (7×7×7 k-mesh, light settings) to 2.3 min (7×7×7 k-mesh, spin-polarised, light settings) on 16 vCPUs (AMD EPYC), summing to 6.3 min.", "The learned potential PET-OMat, finite-difference Hessian to precondition DFT's relaxation (6 atoms): 8 s on 4 vCPUs (Intel Xeon).", "ABINIT, r²SCAN relaxation (6 atoms, 6×6×6 k-mesh, 2 steps): 87 s on 16 vCPUs (AMD EPYC).", "ABINIT, r²SCAN single point with band energies (6 atoms, 8×8×8 k-mesh, bands at 68 k-points): 1.7 min on 16 vCPUs (AMD EPYC).", "Together these used 2.5 vCPU-hours."]}}